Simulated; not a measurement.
{"property": "hyperfine couplings of a paramagnetic defect, as ESR and ENDOR would see them", "host": "monoclinic ZrO₂", "formula": "ZrO2", "defect": "Re on a site of Zr", "symbol": "Re_Zr", "charge": 2, "spin_S": "1/2", "method": "HSE06 in the plane-wave PAW program VASP 6.6.1 (a patched build), in a supercell at a fixed spin. The starting structure and the spin came from an earlier search over sites, shapes and spins, in r²SCAN and HSE06 in our DFT code.", "no_result": "Its calculation didn't finish. So it has no couplings here, which says nothing of the real defect's.", "run_times": ["an HSE06 relaxation and hyperfine couplings in VASP, with no result as it passed its time limit: 60,004 s on 16 vCPUs (Intel Xeon)."]}